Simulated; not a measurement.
{"formula": "Bi2CuFeO6", "space_group": "R3", "property": "refractive index and optical absorption", "method": {"name": "r²SCAN+U by independent particles, moved to HSE06's gap, without excitons, local fields, phonons or spin–orbit coupling", "program": "dft", "known_error": "We have no test on magnets, and in our tests on 54 other crystals with direct gaps over 1.2 eV, it missed the refractive index measured below the gap by 3% on average."}, "notes": ["HSE06 can hold up moments and open a false gap in a compound that is really a metal, as many with one d electron or a mixed valence are.", "The onsets share the error of HSE06's gap. In our tests on 44 magnetic insulators of 3d metals, HSE06 missed the measured gap, mostly an edge of absorption, by 0.7 eV on average, and was usually too wide.", "Coordinates of k are in the reciprocal axes of the conventional cell.", "The remaining notes are on the crystal's structure and ground state.", "r²SCAN binds monovalent Cu in oxides too weakly against divalent Cu and the metal, by about 0.1 eV for each Cu atom in our test against measurement. So it makes Cu₂O unstable against CuO and Cu, though the real one is stable.", "r²SCAN+U can choose the wrong magnetic order, or give one to a crystal that really has none."], "caution": "Some of these results are doubtful; see the notes after them.", "values": {"refractive_index_at_long_wavelengths": 3.01, "electronic_permittivity": 9.07, "refractive_index_at_589_nm": 3.27, "refractive_index_at_589_nm_by_polarisation": {"across c": 3.26, "along c": 3.3}, "birefringence_at_long_wavelengths": 0.101, "birefringence_at_589_nm": 0.04, "abbe_number": null, "onset_of_direct_absorption_at_1_per_μm_eV": 1.72, "onset_above_band_gap_eV": 0.41, "onset_of_direct_absorption_at_10_per_μm_eV": 1.8, "direct_absorption_at_589_nm_per_μm": 43, "efficiency_of_an_ideal_solar_cell_0.5_μm_thick_by_direct_absorption_percent": 20.4}, "structure": {"cell": {"a": 5.531, "c": 13.688}, "sites": [["Bi", "3a", 0, 0, 0], ["Bi", "3a", 0, 0, 0.4978], ["Cu", "3a", 0, 0, 0.7181], ["Fe", "3a", 0, 0, 0.222], ["O", "9b", 0.1104, 0.3519, 0.7897], ["O", "9b", 0.1132, 0.7639, 0.29]], "relaxed_in": "r²SCAN+U (U = 2.5 eV on Fe)", "starting_structure": "a calculated one, made by putting other elements into a structure from the Materials Project or the Crystallography Open Database and relaxing it with the learned potential PET-OMat"}, "ground_state": {"method": "r²SCAN+U", "program": "dft", "energy_above_hull_meV_per_atom": 40, "magnetic_order": "ferrimagnetic"}, "notes_on_the_results": {"notes": ["Every transition is moved up by 0.89 eV, which makes the least direct gap 1.68 eV, as in HSE06. The band gap in HSE06 is 1.31 eV, and without phonons nothing is absorbed between the two.", "The transition across r²SCAN+U's least direct gap, at the zone-boundary point k = (0, 0.5, 1), is weak: its Kane energy 2|p|²/m is 0.02 eV, as a mean over polarisations (0.03 across c and 0.01 along c). The first transition at that point whose mean Kane energy is 1 eV or more lies 2.47 eV higher.", "Up to 9 eV, the mean ε₂, smoothed by 0.1 eV, has peaks of 14 at 2.1 eV, 4.5 at 3.8 eV, 7.7 at 5.7 eV and 8.5 at 7.3 eV.", "Light of 589 nm lies above the direct gap, so the index there is the real part of a complex one, which we haven't tested and which can change fast with the wavelength. The mean index doesn't rise from 656 nm to 486, where it is 4.53 and 2.22, so it has no Abbe number.", "Sunlight (AM1.5G) offers 35.7 mA/cm² above the band gap of 1.31 eV, of which a film 500 nm thick on a mirror, with no reflection at its front, absorbs 22.2 by direct transitions. With only the radiative loss of a perfect absorber with that gap, a film's efficiency would be 20.4%. With so indirect a gap a real film also absorbs with a phonon's help, as silicon does, and could be far more efficient. That is as uncertain as the absorption near the edge.", "The shift exceeds the gap that it corrects, so the strength of the absorption near the edge is uncertain. Where that absorption is strong, the index is uncertain too, even at long wavelengths. In a magnet one shift for all transitions is crude, and those within an ion's own shell, which colour many such crystals, are missing. If p, d or f levels of Bi form a band edge, spin–orbit coupling mixes them, which can brighten a weak or forbidden transition, though not one that parity forbids.", "The remaining notes are on the crystal's structure and ground state.", "The crystal has moments on Cu, which has no U, and in our tests on such compounds the gap in r²SCAN+U was typically a third of HSE06's."]}, "run_times": {"this_property": ["HSE06 single point with band energies (10 atoms, 4×4×4 k-mesh, bands at 2 k-points, spin-polarised): 47 s on 16 vCPUs (AMD EPYC).", "r²SCAN+U single point with independent-particle optics (10 atoms, 9×9×9 k-mesh, 85 bands, k·p interpolation between the k-points, spin-polarised): 54 s on 16 vCPUs (AMD EPYC).", "r²SCAN+U single point with independent-particle optics (10 atoms, 9×9×9 k-mesh, 1 k-point for the optics, 19 empty bands, spin-polarised): 52 s on 16 vCPUs (AMD EPYC).", "Together these used 41 vCPU-minutes."]}}